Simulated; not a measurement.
{"formula": "Y3Al", "space_group": "Immm", "property": "plasma frequency and Fermi velocity", "method": {"name": "r²SCAN", "program": "The DFT code and BoltzTraP2 26.3.1", "known_error": "In our tests on 28 metals, its plasma frequencies missed the measured ones by 13% in the median and were mostly too high, most of all in the magnets Fe and FeSn, at 1.7 and 2.6 times the measured."}, "notes": ["BoltzTraP2 interpolated the bands from 308 irreducible k-points. The sums over the Fermi surface are at 300 K, without spin–orbit coupling. The plasma frequency is Drude's, unscreened. All electrons are taken to have one mean free path λ, which isn't calculated. Correlations that make electrons heavier are left out."], "structure": {"cell": {"a": 3.793, "b": 5.263, "c": 11.372}, "sites": [["Y", "2a", 0, 0, 0], ["Y", "4j", 0.5, 0, 0.2855], ["Al", "2c", 0.5, 0.5, 0]], "relaxed_in": "r²SCAN", "starting_structure": "a calculated one from the Alexandria database"}, "values": {"plasma_frequency_eV": 3.05, "rms_fermi_velocity_1e5_m_per_s": 3.46, "resistivity_times_mean_free_path_1e-16_ohm_m2": 19.3, "lowest_plasma_frequency_eV": 2.56, "highest_plasma_frequency_eV": 3.48, "resistivity_times_mean_free_path_along_best_axis_1e-16_ohm_m2": 15.7, "resistivity_times_mean_free_path_along_worst_axis_1e-16_ohm_m2": 25.1}, "ground_state": {"method": "r²SCAN", "program": "dft", "energy_above_hull_meV_per_atom": 34, "magnetic_order": "none"}, "notes_on_the_results": {"notes": ["The plasma frequency is 3.48 eV along a, 3.04 along b and 2.56 along c, with a root mean square of 3.05. On their own k-mesh, these sums have 0.84 states per eV and atom at the Fermi level.", "The resistivity times λ is 15.7 × 10⁻¹⁶ Ω m² along a, 19.3 along b and 25.1 along c, with a harmonic mean of 19.3."]}, "run_times": {"this_property": ["r²SCAN single point with band energies, 3 runs (4 atoms, 432 k-points): from 10 s (bands at 110 k-points) to 17 s (bands at 320 k-points) on 4 vCPUs (AMD EPYC), summing to 42 s.", "BoltzTraP2, band interpolation and Boltzmann transport, 2 runs (4 atoms): 2 s (4 bands, 110 irreducible k-points) and 2 s (5 bands, 308 irreducible k-points) on 4 vCPUs (AMD EPYC).", "Together these used 3.1 vCPU-minutes."]}}